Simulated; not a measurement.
{"formula": "Na2Cu(NO3)4", "space_group": "P2_1/c", "property": "magnetic ground state among collinear orders", "method": {"name": "r²SCAN", "program": "dft", "known_error": "On insulators without a U in our tests, it told rightly whether a magnet has a net moment or is an antiferromagnet in 124 of 135, missed measured ordered moments by 0.4 μB on average, and gave an order to 9 of 22 that really have none. Its competing phases and elements may have used one too. Put on one zero, their energies agreed within 0.13 meV per atom in nine of ten, but about one magnetic run in fifty ended in another state."}, "notes": ["The moments are spins alone, and a site's is that within a sphere whose radius is about 0.4 of its atom's shortest bond.", "A label such as O2 counts that element's sites, in the structure's order."], "caution": "Some of these results are doubtful; see the notes after them.", "values": {"magnetic_order": "ferromagnetic", "kind_of_order_is_decided_in_this_method": false, "net_moment_μB_per_formula_unit": 1.0, "magnetisation_T": 0.048, "site_moments_μB": {"Cu": 0.66, "O2": 0.06, "O3": 0.06}, "list_of_orders": [{"order": "spins opposed in all of the Cu–Cu pairs at 5.90 Å and all at 6.99 Å", "energy_meV_per_magnetic_atom": -0.1}, {"order": "spins opposed in half of the Cu–Cu pairs at 5.90 Å and all at 6.99 Å", "energy_meV_per_magnetic_atom": 0.0}, {"order": "spins opposed in all of the Cu–Cu pairs at 5.90 Å and none at 6.99 Å", "energy_meV_per_magnetic_atom": 0.0}, {"order": "spins opposed in none of the Cu–Cu pairs at 5.90 Å and all at 6.99 Å", "energy_meV_per_magnetic_atom": 0.0}, {"order": "parallel spins", "energy_meV_per_magnetic_atom": 0}]}, "structure": {"cell": {"a": 6.989, "b": 7.705, "c": 8.946, "beta": 91.17}, "sites": [["Na", "4e", 0.2784, 0.0638, 0.3855], ["Cu", "2a", 0, 0, 0], ["N", "4e", 0.1428, 0.1019, 0.7276], ["N", "4e", 0.3043, 0.7118, 0.5608], ["O", "4e", 0.0466, 0.5251, 0.1886], ["O", "4e", 0.1494, 0.1453, 0.8675], ["O", "4e", 0.1678, 0.6992, 0.4626], ["O", "4e", 0.2348, 0.1916, 0.6411], ["O", "4e", 0.3252, 0.5971, 0.6554], ["O", "4e", 0.4083, 0.6588, 0.0535]], "relaxed_in": "r²SCAN", "starting_structure": "a calculated one from the Materials Project"}, "ground_state": {"method": "r²SCAN", "program": "dft", "energy_above_hull_meV_per_atom": 0}, "notes_on_the_results": {"notes": ["By their coarse meshes of k-points, the list's energies can be several meV off.", "The lowest orders that were compared lie within 1 meV per magnetic atom of each other, so in this method the crystal would order only below about 10 K, if at all, unless other pairs of spins couple more strongly.", "The magnetic order is undecided, since the lowest states are too close to rank with confidence. One of them has opposed spins and no net moment, and the values are for another.", "This is the lowest state found from seven collinear starts. The list's distances and energies, per Cu, are from rougher runs with fewer k-points, on the structure relaxed from parallel spins. The differences below zero are too small for those runs to tell, and weren't followed up. The gap depends on the order: in r²SCAN and on the same k-points, another state, with opposed spins and no net moment, has a gap that is 0.05 eV wider. The list leaves out further states, from 0.0 up.", "Without a U, the gap in r²SCAN of a compound with moments on an open d shell can be several times too narrow."]}}